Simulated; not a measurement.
{"formula": "LaFe4Sb12", "space_group": "Im-3", "property": "sound speeds, the Debye temperature, and rough estimates of the thermal conductivity", "method": {"name": "Christoffel's equation for sound, starting from the crystal as relaxed in AM05", "program": "VASP 6.6.1", "run_in": "AM05", "by_quantity": ["Debye temperature, longitudinal speed of sound, transverse speed of sound: AM05, from the elastic constants"], "in_general": "The elastic constants, from strained cells in the ground state's own method, give the speeds and the Debye temperature. Cahill's model gives the conductivity of a glass, and Slack's formula a rough one for the crystal, with no scattering calculated and the anharmonicity guessed from Poisson's ratio. In our test on 51 measured crystals, with r²SCAN's elastic constants, Slack's was typically off by a factor of 2.6, either way. The ground state's own program gives the stresses. Our own scripts fit the elastic constants to them, and apply the published formulas."}, "values": {"longitudinal_sound_speed_of_a_polycrystal_in_km/s": 4.68, "shear_sound_speed_of_a_polycrystal_in_km/s": 2.74, "Debye_mean_of_the_sound_speeds_in_km/s": 3.01, "highest_sound_speed_in_any_direction_in_km/s": 5.11, "lowest_sound_speed_in_any_direction_in_km/s": 2.43, "acoustic_impedance_of_a_polycrystal_in_MRayl": 38.4, "Debye_temperature_from_the_elastic_constants_in_K": 322, "least_lattice_thermal_conductivity_at_300_K_by_Cahill's_model_in_W/(m_K)": 0.68, "lattice_thermal_conductivity_at_300_K_by_Slack's_formula_in_W/(m_K)": null}, "structure": {"cell": {"a": 9.037}, "sites": [["La", "2a", 0, 0, 0], ["Fe", "8c", 0.25, 0.25, 0.25], ["Sb", "24g", 0, 0.1636, 0.3354]], "relaxed_in": "AM05", "starting_structure": "a calculated one from the Materials Project"}, "notes_on_the_results": {"notes": ["Sound, from the elastic constants by VASP's AM05: in a polycrystal 4.68 km/s lengthwise and 2.74 in shear, from a bulk modulus of 97.7 GPa, a shear modulus of 61.6 GPa and a density of 8.21 g/cm³. Its acoustic impedance is 38.4 MRayl.", "The three waves' speeds in km/s are 5.11, 2.43 and 2.43 along a. Over all directions they range from 2.43 to 5.11.", "Debye temperature: 322 K, from a mean speed of 3.01 km/s, which is over the single crystal's directions and weights the slowest waves most.", "Cahill's model gives 0.68 W/(m K) at 300 K for the conductivity that its lattice would have as a glass, which is roughly the least that it could have.", "In AM05 it is a metal, whose electrons carry and scatter heat, so Slack's estimate is left out."]}, "run_times": {"this_calculation": ["The learned potential PET-OMat, finite-difference Hessian to precondition DFT's relaxation, 4 runs (17 atoms): 9 to 13 s each on 4 vCPUs (AMD EPYC), summing to 47 s.", "VASP, AM05 relaxation in a fixed cell for the elastic constants, 4 runs (17 atoms, 8×8×8 k-mesh, spin-polarised): from 21 min (2 steps) to 5.2 h (4 steps) on 32 vCPUs, summing to 10 h.", "Together these used 332 vCPU-hours."]}}